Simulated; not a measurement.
{"formula": "Au4Al2Sn", "space_group": "R-3m", "property": "Mössbauer parameters", "of": {"nucleus": "197Au"}, "method": {"name": "r²SCAN", "program": "dft", "known_error": "Those of linear gold(I) were 11 to 38% too small, and those of square-planar gold(III) up to 1.9 mm/s off, most of all where the measured one is near zero."}, "notes": ["Spin–orbit coupling is left out, which can move the gradients at and beside Au and Sn. In our tests it moved some heavy elements' by next to nothing, and Bi's in Bi₂Se₃ by over half.", "The line was fitted to shifts from −1.47 to +2.45 mm/s, so one outside that range may be further off."], "caution": "Some of these results are doubtful; see the notes after them.", "values": {"sites": {"Au1": {"isomer_shift_mm_per_s": null, "quadrupole_splitting_mm_per_s": 1.04, "Vzz_1e21_V_per_m2": 9.8, "asymmetry": 0, "Vzz_axis": "along c"}, "Au2": {"isomer_shift_mm_per_s": null, "quadrupole_splitting_mm_per_s": 1.37, "Vzz_1e21_V_per_m2": 12.9, "asymmetry": 0, "Vzz_axis": "along c"}, "Au3": {"isomer_shift_mm_per_s": null, "quadrupole_splitting_mm_per_s": 0.19, "Vzz_1e21_V_per_m2": 1.77, "asymmetry": 0, "Vzz_axis": "along c (towards a neighbouring Al)"}, "Au4": {"isomer_shift_mm_per_s": null, "quadrupole_splitting_mm_per_s": -0.83, "Vzz_1e21_V_per_m2": -7.8, "asymmetry": 0, "Vzz_axis": "along c (towards a neighbouring Al)"}, "Au5": {"isomer_shift_mm_per_s": null, "quadrupole_splitting_mm_per_s": -0.61, "Vzz_1e21_V_per_m2": -5.74, "asymmetry": 0, "Vzz_axis": "along c (along its bonds to Al and Au)"}}}, "structure": {"cell": {"a": 4.356, "c": 49.121}, "sites": [["Au", "3a", 0, 0, 0], ["Au", "3b", 0, 0, 0.5], ["Au", "6c", 0, 0, 0.1289], ["Au", "6c", 0, 0, 0.2359], ["Au", "6c", 0, 0, 0.2957], ["Al", "6c", 0, 0, 0.1842], ["Al", "6c", 0, 0, 0.3505], ["Sn", "6c", 0, 0, 0.4081]], "relaxed_in": "r²SCAN", "starting_structure": "a calculated one from the Alexandria database"}, "ground_state": {"method": "r²SCAN", "program": "dft", "energy_above_hull_meV_per_atom": 63, "magnetic_order": "none"}, "notes_on_the_results": {"notes": ["The parameters are for atoms at rest. Velocities are for the γ ray of 77.3 keV. The splitting has the sign of eQVzz, for the ground level's tabulated quadrupole moment Q of +547 mb (Stone, IAEA, INDC(NDS)-0833, 2021). A site's number counts its element's sites in the structure's order.", "At Au1 the isomer shift comes out as +3.58 mm/s.", "At Au2 the isomer shift comes out as +4.01 mm/s.", "At Au3 the isomer shift comes out as +1.88 mm/s.", "At Au3, a coarser mesh of k-points changes the quadrupole splitting by 0.02 mm/s.", "At Au4 the isomer shift comes out as +3.27 mm/s.", "At Au4, a coarser mesh of k-points changes the quadrupole splitting by 0.07 mm/s.", "At Au5 the isomer shift comes out as +2.45 mm/s.", "By Löwdin's projections in the DFT code, Au1's d orbitals hold 9.62 electrons, and dxy + dx²−y² − (dxz + dyz)/2 − dz² is −0.10, with z along the axis of Vzz; Au2's d orbitals hold 9.63 electrons, and dxy + dx²−y² − (dxz + dyz)/2 − dz² is −0.11, with z along the axis of Vzz; Au4's d orbitals hold 9.63 electrons, and dxy + dx²−y² − (dxz + dyz)/2 − dz² is +0.03, with z along the axis of Vzz. These counts move charge from anions to cations, so they compare only between sites with like neighbours, and to about 0.03 electron. A positive imbalance makes Vzz more positive, but uneven p orbitals, which aren't counted, often outweigh it.", "The isomer shift is against a source in Pt, from the density at the nucleus by a straight line that is fitted to the measured shifts of 12 sites. It misses those by nearly a fifth of their range, so the shift isn't given as a value."]}, "run_times": {"this_property": ["r²SCAN single point with electric field gradients (14 atoms, 968 k-points): 1.9 min on 4 vCPUs (Intel Xeon).", "r²SCAN single point with electric field gradients on a coarser k-mesh as a check (14 atoms, 361 k-points): 17 s on 4 vCPUs (Intel Xeon).", "r²SCAN single point (14 atoms, 361 k-points): 50 s on 4 vCPUs (Intel Xeon).", "Together these used 12 vCPU-minutes."]}}